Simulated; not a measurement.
{"formula": "Ti6VAl5", "space_group": "P2/m", "property": "magnetic moments under pressure", "method": {"name": "r²SCAN, from cells of slightly less and more volume with the shape and atoms relaxed, at 0 K", "program": "dft", "known_error": "In our tests of r²SCAN on three strongly magnetic metals, the net moment's fall with pressure was within 12% of the measured one in two of them, but three times too small in YFe₂, and in 29 crystals whose d ln m/d ln V was 1 or more, another meta-GGA found no magnetic order in half, and typically differed by a factor of two in the rest."}, "notes": ["The remaining notes are on the crystal's structure and ground state.", "r²SCAN can give a metal moments that are too large, or that the real one lacks, and can choose the wrong order."], "values": {"log_moment_slope_with_log_volume": 2.21, "hydrostatic_bulk_modulus_GPa": 114}, "structure": {"cell": {"a": 4.917, "b": 5.666, "c": 6.966, "beta": 90.48}, "sites": [["Ti", "2i", 0, 0.2433, 0], ["Ti", "4o", 0.3434, 0.2461, 0.6711], ["V", "1d", 0.5, 0, 0], ["Al", "1e", 0.5, 0.5, 0], ["Al", "2m", 0.163, 0, 0.3332], ["Al", "2n", 0.1618, 0.5, 0.3361]], "relaxed_in": "r²SCAN", "starting_structure": "a calculated one from the Alexandria database"}, "ground_state": {"method": "r²SCAN", "program": "dft", "energy_above_hull_meV_per_atom": 17, "magnetic_order": "antiferromagnetic"}, "notes_on_the_results": {"notes": ["With 2% less and more volume (steps of 0.02 in ln V), and the shape and atoms relaxed, in the same magnetic order, the pressure changes by +2.36 and −2.19 GPa, which is a bulk modulus of 114 GPa. Each 1% of volume changes a by 0.36%, b by 0.32% and c by 0.33%, and the angles too.", "The integral of the spin density's size, which is 0.54 μB per atom, changes by −4.50% when squeezed and by +4.34% when stretched, so d ln m/d ln V is 2.21."]}, "run_times": {"this_property": ["r²SCAN relaxation in a fixed cell, 7 runs (24 atoms, 210 k-points, spin-polarised): from 39 s (1 step) to 75 s (3 steps) on 16 vCPUs (AMD EPYC), summing to 6.9 min."]}}